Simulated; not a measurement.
{"formula": "MgCd4Te5", "space_group": "I-4m2", "property": "dielectric response", "method": {"name": "r²SCAN perturbation theory for the field, and r²SCAN+rVV10 finite displacements for the vibrations, at 0 K", "program": "dft", "known_error": "In our tests against measurements, in r²SCAN, electronic permittivities of main-group and closed-shell compounds were typically 4% too high (65 crystals), and static ones under 20 were 4% off (85, mostly measured at room temperature)."}, "notes": ["In our tests on crystals that have gaps under 1.5 eV and no Pb or Bi, the electronic permittivity was up to 40% off.", "The indices and the reflectance, at normal incidence, hold well below the gap and above the vibrations, and the polarisability is by Clausius and Mossotti's relation. A single permittivity is a mean over directions, and the single index and the reflectance follow from the mean electronic permittivity. The principal indices are listed lowest first, and the birefringence is their spread.", "Tensors have x along a and y in the plane of a and b, and a Born tensor is that of the atom at its site's listed position, with a row for each direction of the field. An element's sites are numbered in the structure's order.", "The listed frequencies are harmonic, at Γ and transverse, with each degenerate set given once. Stability away from Γ wasn't calculated.", "The static permittivity is for a cell that keeps its shape, so it leaves out any part from a piezoelectric strain.", "The values leave out spin–orbit coupling.", "The remaining notes are on the crystal's structure and ground state.", "The gap in r²SCAN+rVV10 is typically 20 to 30% too narrow, by our tests.", "With spin–orbit coupling a gap in r²SCAN+rVV10 is usually too narrow, so it needn't be nearer the real one than the gap without."], "caution": "Some of these results are doubtful; see the notes after them.", "structure": {"cell": {"a": 4.602, "c": 32.477}, "sites": [["Mg", "2a", 0, 0, 0], ["Cd", "4e", 0, 0, 0.1997], ["Cd", "4e", 0, 0, 0.4009], ["Te", "2c", 0, 0.5, 0.25], ["Te", "4f", 0, 0.5, 0.0484], ["Te", "4f", 0, 0.5, 0.6494]], "relaxed_in": "r²SCAN+rVV10", "starting_structure": "a calculated one, made by putting other elements into a structure from the Materials Project or the Crystallography Open Database and relaxing it with the learned potential PET-OMat"}, "values": {"static_permittivity": 9.68, "electronic_permittivity": 6.86, "ionic_permittivity": 2.82, "refractive_index": 2.62, "principal_refractive_indices": [2.606, 2.624, 2.624], "birefringence": 0.018, "reflectance_below_the_gap": 0.2, "electronic_polarisability_Å3_per_formula_unit": 54.3, "static_permittivity_tensor": [[9.72, 0, 0], [0, 9.72, 0], [0, 0, 9.59]], "electronic_permittivity_tensor": [[6.89, 0, 0], [0, 6.89, 0], [0, 0, 6.79]], "born_charges_e": [{"site": "Mg", "mean": 2.0, "tensor": [[1.85, 0, 0], [0, 1.85, 0], [0, 0, 2.28]]}, {"site": "Cd1", "mean": 2.15, "tensor": [[2.2, 0, 0], [0, 2.22, 0], [0, 0, 2.04]]}, {"site": "Cd2", "mean": 2.21, "tensor": [[2.27, 0, 0], [0, 2.18, 0], [0, 0, 2.17]]}, {"site": "Te1", "mean": -2.14, "tensor": [[-2.19, 0, 0], [0, -2.19, 0], [0, 0, -2.03]]}, {"site": "Te2", "mean": -2.16, "tensor": [[-2.22, 0, 0], [0, -1.97, 0], [0, 0, -2.29]]}, {"site": "Te3", "mean": -2.13, "tensor": [[-2.16, 0, 0], [0, -2.17, 0], [0, 0, -2.05]]}], "infrared_active_frequencies_cm-1": [29, 31, 33, 44, 65, 118, 140, 142, 142, 145, 147, 154, 242, 271], "permittivity_that_each_adds": [0.0, 0.0, 0.0, 0.08, 0.01, 0.06, 0.75, 0.73, 0.62, 0.02, 0.01, 0.09, 0.29, 0.14], "other_optical_frequencies_cm-1": [59, 109, 143, 162], "highest_polar_longitudinal_frequency_cm-1": 281}, "ground_state": {"method": "r²SCAN+rVV10", "program": "dft", "energy_above_hull_meV_per_atom": 1, "magnetic_order": "none"}, "notes_on_the_results": {"notes": ["The least direct gap is only 1.47 eV in r²SCAN, whose gaps are usually too narrow, so the electronic permittivity and the figures that follow from it may be too large. In our tests r²SCAN's ε∞ was 7% above measurement in GaAs, but 29% in Cu₂O, whose band edge has d states.", "Of the 2.82 that the ions add to the mean permittivity, 0.75 comes from the vibration at 140 cm⁻¹ (kinetic energy 52% Te and 48% Cd), 0.73 from that at 142 cm⁻¹ (51% Te and 49% Cd) and 0.62 from that at 142 cm⁻¹ (50% Te and 50% Cd). The polar vibrations' mean frequency, weighted by what each adds and taken over inverse squares, is 149 cm⁻¹. That leaves out those under 118 cm⁻¹, which together add only 0.09.", "The lowest optical vibration's kinetic energy is 53% Cd and 47% Te, and the highest one's 91% Mg."]}, "run_times": {"this_property": ["r²SCAN+rVV10 finite-difference Γ-point phonons with their ground state (10 atoms, 81 k-points): 1.8 min on 16 vCPUs (AMD EPYC).", "r²SCAN DFPT permittivity and Born charges with their ground state (10 atoms, 81 k-points, 200-point k-mesh for the density and further k-points of its own for the field's response): 7.5 min on 4 vCPUs (Intel Xeon 6975P-C).", "Together these used 59 vCPU-minutes."]}}